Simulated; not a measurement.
{"formula": "Sr2CuN", "space_group": "Cmcm", "property": "relaxed structure and formation energy", "method": {"name": "r²SCAN", "program": "dft", "known_error": "On compounds other than oxides and halides in our tests, it missed measured formation enthalpies by 0.06 eV per atom and volumes by 1.6% on average. Its competing phases and elements may have used any of our builds. Put on one zero, their energies agreed within 0.13 meV per atom in nine of ten, but about one magnetic run in fifty ended in another state."}, "notes": ["The hull is built from a list of measured and predicted phases of these elements, in the same method. Most of those were relaxed by a learned potential and then loosely by DFT, which in a few left the potential's cell as it was.", "In our tests the cohesive energies of 22 transition metals missed by 0.4 eV per atom on average, and a compound carries its elements' errors in proportion.", "A label such as Sr1 counts that element's sites, in the structure's order.", "The formation energy is relative to fcc Sr (ferromagnetic in r²SCAN, unlike the real metal; the moments lower that metal by about 8 meV per Sr atom), fcc Cu and N₂ molecules.", "Our list of phases has no other structure of this formula, so none was compared."], "caution": "Some of these results are doubtful; see the notes after them.", "values": {"formation_energy_eV_per_atom": -0.348, "energy_above_hull_meV_per_atom": 165, "cohesive_energy_eV_per_atom": 3.42, "band_gap_eV": 0.0, "states_at_fermi_level_per_eV_per_atom": 0.11, "unenhanced_sommerfeld_coefficient_mJ_per_K2_per_mol_of_atoms": 0.25, "density_g_per_cm3": 4.54, "volume_Å3_per_atom": 23.13, "magnetic_order": "none", "dimensions_of_bonding": 3, "is_polar": false, "nearest_neighbours_Å": {"Sr–N": 2.57, "Cu–Cu": 2.75}, "neighbours": {"Sr1": "2 N at 2.57 Å (95° apart) and 6 Cu (2 at 3.08 and 4 at 3.47 Å)", "Sr2": "4 N (2 at 2.59 and 2 at 2.62 Å) [SrN₄, with angles of 93, 97 and 160°]", "Cu": "2 Cu at 2.75 Å (136° apart) and 6 Sr (2 at 3.08 and 4 at 3.47 Å)", "N": "6 Sr (2 at 2.57, 2 at 2.59 and 2 at 2.62 Å) [NSr₆ octahedron, angles 83 to 97°]"}, "shortest_distances_of_other_pairs_Å": {"Sr–Sr": 3.45}, "lowest_mixture_of_other_formulas": [{"formula": "Sr2N", "space_group": "R-3m", "share_of_atoms": 0.682, "formation_energy_eV_per_atom": -0.683, "structure_is_from": "the Materials Project"}, {"formula": "SrCu13", "space_group": "Fm-3c", "share_of_atoms": 0.255, "formation_energy_eV_per_atom": -0.031, "structure_is_by_analogy": true}, {"formula": "Sr6Cu3N5", "space_group": "P4_2mc", "share_of_atoms": 0.064, "formation_energy_eV_per_atom": -0.617, "structure_is_from": "the Materials Project"}], "energy_above_that_mixture_meV_per_atom": 165}, "structure": {"cell": {"a": 3.799, "b": 19.1, "c": 5.099}, "sites": [["Sr", "4c", 0, 0.0999, 0.25], ["Sr", "4c", 0, 0.2853, 0.25], ["Cu", "4c", 0, 0.4728, 0.25], ["N", "4c", 0, 0.6907, 0.25]], "relaxed_in": "r²SCAN", "before_relaxation": {"source": "a guess, made by putting other elements into a known structure and scaling its cell", "space_group": "Cmcm", "cell": {"a": 3.76, "b": 18.856, "c": 5.203}, "sites": [["Sr", "4c", 0, 0.099, 0.25], ["Sr", "4c", 0, 0.285, 0.25], ["Cu", "4c", 0, 0.459, 0.25], ["N", "4c", 0, 0.7, 0.25]]}}, "notes_on_the_results": {"notes": ["DFT reaches this structure both by itself and after a learned potential has taken the relaxation's first steps. No distortion of lower symmetry was looked for, except any that an order of spins or orbitals brings, so the crystal may be unstable against one.", "The states at the Fermi level are averaged over about 0.1 eV. Its bands overlap so little that this average may be what gives it most of them, so they and the Sommerfeld coefficient are only rough.", "Through its 2 N, Sr1 shares an edge with 1 Sr, and corners with 8 Sr (Sr–N–Sr 95 to 179°). Through its 4 N, Sr2 shares edges with 5 Sr, and corners with 10 Sr (Sr–N–Sr 93 to 179°). That count leaves out Cu.", "The relaxed crystal is itself among the listed phases, one built by analogy.", "No moments survive from a start with parallel spins.", "It has no gap, as the valence and conduction bands overlap, by at least 0.14 eV.", "Its bands, in r²SCAN, touch or overlap only slightly, and that functional can close a real gap."]}, "run_times": {"relaxation_and_ground_state": ["The learned potential PET-MAD, first guess at the structure, which DFT may not use (8 atoms): 11 s on 4 vCPUs (AMD EPYC).", "r²SCAN single point, 7 runs (8 atoms): from 6 s (216 k-points, light settings) to 24 s (480 k-points) on 4 vCPUs (AMD EPYC), summing to 94 s.", "r²SCAN relaxation, 2 runs (8 atoms): 17 s (120 k-points, 5 steps) and 17 s (80 k-points, 6 steps) on 4 vCPUs (AMD EPYC).", "r²SCAN relaxation (8 atoms, 480 k-points, 4 steps): 16 s on 16 vCPUs (AMD EPYC).", "r²SCAN single point with band energies, 2 runs (8 atoms, 288 k-points): 11 s (bands at 220 k-points) and 14 s (bands at 669 k-points) on 16 vCPUs (AMD EPYC).", "r²SCAN single point with band energies, 2 runs (8 atoms, 288 k-points, bands at 40 k-points): 13 to 18 s each on 4 vCPUs (AMD EPYC).", "Together these used 22 vCPU-minutes."]}}